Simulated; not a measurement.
{"formula": "Ba2Zn3GaAl4", "space_group": "P-4m2", "property": "optical response and colour of a metal", "method": {"name": "r²SCAN", "program": "dft", "known_error": "In our tests on 21 metals, its reflectance near 633 nm missed the measured one by 4 percentage points in the median, but by 19 to 28 in copper, TiN and AuAl₂, and in an earlier test by 38 in VN."}, "notes": ["The spectrum is that of independent particles, without local fields or spin–orbit coupling. The free electrons' damping isn't calculated, but taken as 0.1 eV. The transitions between bands are smeared by 0.1 eV, and their lifetimes, which would smooth peaks and dips, are left out.", "A reflectance is a flat surface's at normal incidence, and the colour is that of its mirror reflection in daylight. They and ε are means over polarisations. The film is free-standing and has that mean ε, and the sunlight is AM1.5G. The sphere is far smaller than the wavelength, and a value for a range is a mean over photon energy. The dip is the lowest clear local minimum from 390 to 750 nm, and its place is only rough.", "The lowest plasmon is taken as the first energy at which ε₁ rises through zero with an ε₂ under 2, or under 5 if that zero is sharp. The strongest peak of energy loss can lie far higher. Over 8 eV ε₁ often grazes zero, so the plasmon can be many eV wide, and another zero could have counted. Its energy hasn't been tested against measurement."], "values": {"unscreened_plasma_energy_of_free_electrons_eV": 4.7, "least_unscreened_plasma_energy_over_polarisations_eV": 3.41, "polarisation_of_plasmon_and_onset": "across c", "lowest_plasmon_eV": 11.5, "interband_onset_eV": null, "reflectance_percent": {"450 nm": 58, "550 nm": 53, "633 nm": 58, "650 nm": 58}, "permittivity_at_633_nm": {"ε1": -3.5, "ε2": 23}, "dip_in_reflectance": {"wavelength_nm": 530, "reflectance_percent": 53}, "interband_ε2": {"0.5 eV": 46, "0.75 eV": 27, "1 eV": 19, "1.25 eV": 14, "1.5 eV": 18, "2 eV": 21, "3 eV": 15, "5 eV": 5.5}, "plasmonic_quality_−ε1/ε2_at_633_nm": 0.15, "colour_CIELAB": {"L*": 79, "a*": 4, "b*": -2, "C*": 5}, "sunlight_absorbed_by_an_opaque_piece_percent": 40, "daylight_through_a_10_nm_film_percent": 23, "width_of_hyperbolic_range_eV": 0.0, "absorption_of_a_small_sphere_in_water_um2_per_um3": {"400 to 700 nm": 14, "700 to 1350 nm": 6.8}, "mean_interband_ε2_from_800_to_2500_nm": 22}, "structure": {"cell": {"a": 4.466, "c": 11.251}, "sites": [["Ba", "2g", 0, 0.5, 0.2468], ["Zn", "1a", 0, 0, 0], ["Zn", "2g", 0, 0.5, 0.6309], ["Ga", "1b", 0.5, 0.5, 0], ["Al", "1c", 0.5, 0.5, 0.5], ["Al", "1d", 0, 0, 0.5], ["Al", "2g", 0, 0.5, 0.8718]], "relaxed_in": "r²SCAN", "starting_structure": "a calculated one from the Alexandria database"}, "ground_state": {"method": "r²SCAN", "program": "dft", "energy_above_hull_meV_per_atom": 34, "magnetic_order": "none"}, "notes_on_the_results": {"notes": ["The free electrons' plasma energy is 4.70 eV (5.2 across c and 3.4 along c). The plasmon is given for light polarised across c, where the crystal conducts best. That polarisation's ε₁ first rises through zero at 1.32 eV, but with an ε₂ of 16 that is too damped to count as a plasmon. The lowest zero that is sharp, or has little loss, is the plasmon at 11.50 eV.", "Up to 8 eV, the mean ε₂ of the transitions between bands has a local peak of 26 at 1.8 eV. For light polarised across c, the ε₂ of the transitions between bands is already over 1 at 0.3 eV, the lowest energy that is looked at, so no onset is given. A clear window, in which it stays under 1 just above the plasmon, is looked for only where the plasmon lies under 5 eV.", "At 633 nm, by axis, ε is −6.4 + 26i across c and 2.2 + 17i along c. Depending on the polarisation, it reflects 63% across c and 49% along c, a contrast of 14 points.", "Between 0.5 and 5 eV, a small sphere of it in water absorbs with its most prominent peak at 1.28 eV, where its cross-section for each volume is 9.3 μm² per μm³ and ε is −4.3 + 13i for the polarisation that absorbs most. By 5 eV that cross-section has risen further, to 99. The sphere's plasmon needs ε₁ near −3.5 and a small ε₂.", "From 1.79 eV to 2.70 eV, ε₁ is negative for one polarisation and positive for another, and that is the widest of several such stretches. But to count as hyperbolic it has to be larger in size than ε₂ in both, and no such range is 0.05 eV wide. Within that stretch it comes nearest at 1.89 eV, where ε is −4.6 + 29i across c and 2.5 + 17i along c."]}, "run_times": {"this_property": ["r²SCAN single point with independent-particle optics (10 atoms, 256 k-points, 128-point k-mesh for the optics, 116 bands, k·p interpolation between the k-points): 1.7 min on 4 vCPUs (Intel Xeon)."]}}